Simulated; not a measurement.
{"material": "amorphous Sn₇₉Si₁₃Zn₈ oxide", "nominal_atomic_percent": {"O": 65.75, "Si": 4.45, "Sn": 27.05, "Zn": 2.74}, "how_its_cells_were_made": "The learned potential PET-MAD-S 1.6 cooled 6 melts of about 100 atoms (starting temperature 3200 to 3600 K) at 71 to 80 K/ps, with its pressure corrected to DFT's, to 45% of their starting temperature, and then to 300 K in a few ps. VASP, in r²SCAN+rVV10 without spin, then relaxed each glass's atoms and volume at 0 K. Springs kept the hot anions from pairing. So fast a quench leaves more disorder than a real glass has, and the composition may really crystallise or unmix.", "cell": "Number 5 of 6. One cell's values scatter about the glass's.", "atoms_in_the_cell": {"O": 65, "Si": 4, "Sn": 27, "Zn": 3}, "structure": {"method": "A learned potential's quench, last relaxed in r²SCAN+rVV10 by our DFT code.", "cubic_cell_side_angstrom": 10.783, "positions_angstrom": {"O": [[9.84, 9.25, 3.26], [6.08, 1.83, 1.94], [2.75, 10.03, 10.02], [2.74, 7.75, 8.08], [8.01, 9.45, 0.77], [4.52, 3.08, 3.88], [10.69, 6.54, 7.6], [3.34, 2.3, 6.14], [3.56, 6.14, 5.81], [1.46, 2.36, 3.47], [3.48, 10.59, 6.88], [9.12, 4.04, 0.42], [0.52, 2.14, 0.88], [5.4, 3.84, 6.33], [5.48, 5.64, 8.28], [9.23, 0.79, 1.72], [6.95, 2.06, 4.84], [1.46, 4.38, 5.89], [1.41, 10.4, 1.68], [0.83, 10.36, 4.76], [5.84, 10.46, 5.67], [5.47, 0.79, 10.32], [5.94, 7.68, 10.38], [5.01, 9.49, 8.93], [3.85, 6.41, 10.3], [8.47, 1.85, 9.7], [6.49, 4.89, 0.72], [5.08, 10.05, 1.58], [4.46, 0.53, 3.63], [7.18, 10.31, 3.26], [8.72, 6.37, 9.49], [9.26, 3.73, 5.84], [4.92, 3.17, 9.38], [5.81, 1.16, 7.73], [6.24, 8.2, 7.25], [8.58, 9.2, 6.31], [1.04, 7.0, 3.12], [7.41, 3.64, 8.07], [4.28, 4.49, 1.53], [0.95, 4.76, 1.69], [9.76, 1.46, 4.17], [10.78, 3.26, 8.73], [7.39, 5.61, 6.37], [10.27, 4.78, 3.76], [8.61, 0.89, 7.04], [0.28, 1.93, 6.53], [2.66, 4.62, 8.05], [7.16, 7.11, 1.72], [7.67, 10.1, 9.21], [2.53, 1.64, 9.11], [7.98, 3.45, 2.89], [0.56, 5.69, 9.98], [3.55, 8.79, 4.58], [0.74, 9.73, 7.28], [3.44, 1.61, 1.4], [1.44, 7.62, 5.55], [2.75, 4.93, 3.65], [6.42, 5.3, 3.83], [4.26, 7.41, 2.55], [0.14, 0.01, 9.86], [9.66, 6.55, 1.85], [8.93, 6.85, 4.6], [6.62, 8.03, 4.17], [10.58, 8.13, 9.77], [2.31, 3.61, 0.05]], "Si": [[0.1, 5.78, 2.58], [6.36, 4.7, 7.29], [10.3, 6.62, 9.19], [4.74, 0.84, 2.01]], "Sn": [[1.81, 0.86, 0.15], [1.78, 6.15, 7.03], [2.2, 9.53, 5.92], [2.55, 3.51, 2.15], [5.95, 3.82, 2.57], [6.57, 2.23, 9.37], [7.11, 10.27, 7.26], [3.64, 4.53, 9.76], [5.14, 1.64, 5.47], [8.26, 4.84, 4.46], [0.21, 3.11, 4.86], [4.8, 7.51, 8.63], [5.34, 9.52, 3.93], [4.03, 0.43, 8.67], [7.92, 1.42, 3.22], [3.56, 4.15, 5.38], [1.25, 9.16, 9.07], [2.9, 6.93, 3.95], [9.1, 0.12, 10.58], [6.2, 9.65, 10.62], [7.56, 7.56, 5.9], [8.12, 8.57, 2.66], [9.3, 2.66, 7.6], [0.16, 0.33, 2.95], [8.29, 5.78, 0.56], [5.2, 6.48, 1.11], [0.21, 3.85, 10.67]], "Zn": [[1.74, 2.73, 7.65], [10.18, 0.03, 6.18], [10.61, 7.97, 4.48]]}}, "density": {"method": "The volume that VASP's r²SCAN+rVV10 gave after the learned potential's quench.", "known_error": "It was 4% from the measured density (root mean square) in 45 oxide glasses and dense films.", "g_per_cm3": 6.03}, "thermal_conductivity": {"method": "Calculated by the harmonic theory of Allen and Feldman, in r²SCAN+rVV10 without spin, by our plane-wave PAW DFT code. That relaxed the cell's atoms again at its volume, to 0.003 eV/Å, and found its force constants by perturbation theory, at 500 eV and Γ. They were interpolated to 4×4×4 wavevectors, with the long-ranged forces of the Born charges. A mode's diffusivity sums its couplings to the others by the heat flux, and we gave that sum's delta function a Gaussian's standard deviation of 1.1 meV, which is four spacings of the lower half of the modes. The modes have Bose–Einstein statistics, and the structure is frozen at every temperature. Anharmonicity, the long free paths of sound waves, any electrons' heat and a film's interfaces are left out.", "known_error": "It usually reads low, and it failed its check on films. For about 55 bulk oxide glasses at room temperature, it gave a median 0.8 of the measured value, and 0.65 to 1.1 for eight in ten. About a quarter of those were measured as diffusivities, which we multiplied by our own heat capacities. For 19 oxide and nitride films the median was 0.8 too, but that range was 0.5 to 1.6, and it predicted the changes between one laboratory's films no better than assuming none. In–Zn and In–Ga–Zn oxides read 0.45 to 0.75, and no oxide of Hf or Zr could be checked. Other temperatures are nearly unchecked, and the cold values can be much lower still, as Si₃N₄'s was at 100 K.", "at_300_k_w_per_m_k": 0.735, "along_x_y_and_z_at_300_k_w_per_m_k": [0.77, 0.705, 0.728], "by_temperature_w_per_m_k": {"100 K": 0.406, "150 K": 0.539, "200 K": 0.629, "250 K": 0.691, "300 K": 0.735, "400 K": 0.788, "500 K": 0.818, "600 K": 0.836}}, "dielectric_response": {"method": "Perturbation theory in r²SCAN+rVV10 by our DFT code, on a shifted 2×2×2 mesh, with the ions' part from the harmonic modes at Γ. One soft mode can dominate that part in a cell.", "known_error": "These weren't themselves checked against measurements. In 356 oxide cells both constants were a median 2% above those of a method in VASP, whose static constant erred by about 25% against measured oxides. That one was 1.6 to 1.8 times too high for five of nine films with much La or Zr, and only 0.4 to 0.6 of the four highest measured constants, those of Nb₂O₅, SrTa₂O₆, LaLuO₃ and a bismuth borate.", "electronic_dielectric_constant": 4.05, "static_dielectric_constant": 19.9, "mean_born_charges_e": {"O": -2.02, "Si": 3.45, "Sn": 4.08, "Zn": 2.35}}, "run_times": ["r²SCAN+rVV10 relaxation, perturbation theory with a field and Allen–Feldman sums in our DFT code (99 atoms): 623 s on 16 vCPUs (AMD EPYC)."]}